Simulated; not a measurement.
{"formula": "Li4NH", "space_group": "I4_1/a", "property": "lattice thermal conductivity", "of": {"temperature_K": 600}, "method": {"name": "the phonons' Boltzmann equation with three-phonon, four-phonon and isotope scattering, and wave-like tunnelling between branches, on forces from r²SCAN", "program": "The DFT code, phono3py 4.13 and FourPhonon 1.3, with our own scripts for the force constants", "known_error": "In our tests near 300 K, some in PBEsol, crystals that were too anharmonic for this method or had imaginary modes came out at 0.3 to 4 times the measured value."}, "notes": ["Wavevectors q are in the reciprocal axes of the conventional cell.", "The remaining notes are on the crystal's structure and ground state.", "The gap in r²SCAN is typically 20 to 30% too narrow, by our tests."], "caution": "Some of these results are doubtful; see the notes after them.", "values": {"conductivity_W_per_m_K": null}, "structure": {"origin_choice": 2, "cell": {"a": 4.831, "c": 9.832}, "sites": [["Li", "16f", 0.1922, 0.0441, 0.2824], ["N", "4a", 0, 0.25, 0.125], ["H", "4b", 0, 0.25, 0.625]], "relaxed_in": "r²SCAN", "starting_structure": "a measured one from the Crystallography Open Database"}, "ground_state": {"method": "r²SCAN", "program": "dft", "energy_above_hull_meV_per_atom": 0, "magnetic_order": "none"}, "notes_on_the_results": {"notes": ["The conductivity isn't settled, since in displacements as large as thermal motion's at 600 K the cubic forces are 31.6% of the harmonic ones, and we trust force constants of the lattice at rest only up to 30%. Its phonons' widths are on average 8.0% of their frequencies. The fitted force constants give no imaginary phonon.", "The solution itself came to 4.06 W/(m K), as a mean over directions. That and the figures below may be far off, and count as no values. In our tests, crystals that were too anharmonic mostly came out at 0.4 to 0.9 times their measured conductivities, but CuI at 4 times. The force constants were fitted to the forces in 118 randomly displaced supercells, with Born charges found by perturbation theory with r²SCAN.", "By direction, the solution came to 3.99 W/(m K) in the plane of a and b, and 4.18 along c.", "The heat capacity is 3.84 MJ/(m³ K). In displacements as large as classical thermal motion's, the cubic forces are 32% of the harmonic ones. The strongest bonds set that figure, which says little of a loosely held atom. Over all the modes, most of which carry little heat, the phonons' widths are on average 8.0% of their frequencies. Four-phonon collisions make 20% of the scattering of those that carry the heat.", "Half of the heat is carried by phonons below 108 cm⁻¹, and nine tenths below 331, in a spectrum that reaches 980 and whose widest gap runs from 629 to 710. Half is carried by free paths of over 6.0 nm, in modes that hold 1.0% of the heat capacity. Half is carried by phonons that are faster than 5.3 km/s, and half by those that live longer than 1.00 ps. These medians follow whichever modes still carry the heat, so more scattering can raise them.", "By frequency, in steps of 50 cm⁻¹ from zero, the shares of the heat are 12, 32, 23, 9, 7, 5, 3, 3 and 2%, with 5% above 450. By branch, counted from the lowest at each wavevector, the first 6 carry 26, 23, 23, 3, 3 and 3%, and the other 30 together 18%.", "These are the 8 modes with the largest shares of the heat on this mesh of 810 wavevectors, each with its number of equivalent wavevectors, its frequency, speed and lifetime, and their joint share: branch 3 at q = (1/9, 0, 0), ×4, 67 cm⁻¹, 8.7 km/s, 5.0 ps, 4.6%; branch 1 at q = (1/9, 0, 0), ×4, 16 cm⁻¹, 7.8 km/s, 5.0 ps, 3.8%; branch 3 at q = (1/9, 0, 1/5), ×8, 92 cm⁻¹, 8.9 km/s, 2.1 ps, 3.3%; branch 2 at q = (1/9, 0, 1/5), ×8, 62 cm⁻¹, 6.0 km/s, 4.7 ps, 3.2%; branch 3 at q = (0, 0, 1/5), ×2, 69 cm⁻¹, 10 km/s, 4.8 ps, 2.5%; branch 2 at q = (1/9, 0, 0), ×4, 41 cm⁻¹, 5.3 km/s, 5.9 ps, 2.0%; branch 3 at q = (1/9, 1/9, 0), ×4, 80 cm⁻¹, 8.1 km/s, 3.0 ps, 2.0%; branch 1 at q = (1/9, 0, 1/5), ×8, 38 cm⁻¹, 5.2 km/s, 3.5 ps, 1.8%. The modes nearest Γ also stand for the longer waves that the mesh misses, so their shares, and those of the lowest frequencies, depend on the mesh. The four-phonon rates are sampled at random, so the lifetime and share of a mode that is scattered mostly that way can be far off.", "It would be 20% higher without four-phonon scattering, the same with one isotope of each element, and the same by relaxation times. Tunnelling between modes gives 30% of it, or 1.2 W/(m K), which is left out of the shares of the heat above. Our own correction for the longest sound waves, which phono3py's mesh samples poorly, gives 9% of the conductivity. In grains of 100 nm, whose walls scatter every phonon, it is 3.73 W/(m K), or 92% as much. Of the heat in those grains, tunnelling aside, half is carried below 120 cm⁻¹ and nine tenths below 351, and the lowest three branches carry 69%. With the bulk crystal's tunnelling, the conductivity within such a grain is 3.66 W/(m K) along a, 3.66 along b and 3.86 along c. Tunnelling isn't calculated again for the mean values without four-phonon scattering, with one isotope of each element and in grains, but is held at 1.2 W/(m K).", "By the fitted force constants, the lowest optical mode at Γ is 172 cm⁻¹, with 100% of its kinetic energy on Li; and the lowest mode of the waves that double the cell, at q = (1/2, 0, 1/2), is 86 cm⁻¹, moving the atoms mostly perpendicular to c, with 75% of its kinetic energy on Li and 23% on N.", "At 600 K its phonons are strongly damped. Heat then also shifts their frequencies, which is left out, and can change the value by a third or more. Hydrogen's zero-point motion is large, and its effect on the force constants is left out. In our test, r²SCAN gave LiH 1.5 times its measured conductivity, and NaH 3 times a pressed pellet's.", "A separate calculation of its harmonic spectrum, by frozen waves, found no imaginary mode at its own wavevectors."]}, "run_times": {"this_property": ["Drawing of randomly displaced supercells: 2 s on 4 vCPUs (AMD EPYC).", "r²SCAN single point, 34 runs (60 atoms): from 5 s to 11 s (both of those: 2×2×2 k-mesh) on 16 vCPUs (AMD EPYC), summing to 4.0 min.", "r²SCAN single point, 88 runs: from 6 s (36 atoms, 2×2×2 k-mesh) to 16 s (60 atoms, 6 k-points) on 4 vCPUs (AMD EPYC), summing to 15 min.", "r²SCAN DFPT permittivity and Born charges with their ground state (12 atoms, 128 k-points, further k-points of its own for the field's response): 6 s on 16 vCPUs (AMD EPYC).", "phono3py and FourPhonon, phonon Boltzmann transport with three-phonon scattering and randomly sampled four-phonon processes, after a fit of force constants to given forces (12 atoms, 810 three-phonon q-points): 4.0 min on 16 vCPUs (AMD EPYC).", "Together these used 3.2 vCPU-hours."]}}